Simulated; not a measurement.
{"formula": "Sn6Te5S", "space_group": "C2/m", "property": "Mössbauer parameters", "of": {"nucleus": "119Sn"}, "method": {"name": "r²SCAN+rVV10", "program": "dft", "known_error": "In our tests its isomer shifts missed 27 measured ones by 0.12 mm/s on average, and its splittings were typically a quarter off, and too large for tin(II)."}, "notes": ["The parameters are for atoms at rest. Velocities are for the γ ray of 23.87 keV. The splitting has the sign of eQVzz, for the excited level's tabulated quadrupole moment Q of −132 mb (Stone, IAEA, INDC(NDS)-0833, 2021). A site's number counts its element's sites in the structure's order.", "The isomer shift is against CaSnO₃ or SnO₂, from the density at the nucleus by a straight line that is fitted to the measured shifts of 27 sites. How well it ranks similar crystals hasn't been tested.", "Spin–orbit coupling is left out, which can move the gradients at and beside Sn and Te. In our tests it moved some heavy elements' by next to nothing, and Bi's in Bi₂Se₃ by over half."], "caution": "The crystal's structure or ground state is in some doubt; see the notes after the results.", "structure": {"cell": {"a": 7.634, "b": 13.263, "c": 7.646, "beta": 109.66}, "sites": [["Sn", "4i", 0.2651, 0, 0.7413], ["Sn", "8j", 0.2385, 0.3415, 0.7405], ["Te", "2a", 0, 0, 0], ["Te", "4g", 0, 0.3251, 0], ["Te", "4h", 0, 0.1648, 0.5], ["S", "2d", 0, 0.5, 0.5]], "relaxed_in": "r²SCAN+rVV10", "starting_structure": "a calculated one from the Alexandria database"}, "values": {"sites": {"Sn1": {"isomer_shift_mm_per_s": 3.57, "quadrupole_splitting_mm_per_s": -0.53, "Vzz_1e21_V_per_m2": 6.39, "asymmetry": 0.08, "Vzz_axis": "along its bonds to S and Te"}, "Sn2": {"isomer_shift_mm_per_s": 3.53, "quadrupole_splitting_mm_per_s": -0.46, "Vzz_1e21_V_per_m2": 5.54, "asymmetry": 0.06, "Vzz_axis": "along its bonds to S and Te"}}, "mean_isomer_shift_mm_per_s": 3.54}, "ground_state": {"method": "r²SCAN+rVV10", "program": "dft", "energy_above_hull_meV_per_atom": 37, "magnetic_order": "none"}, "notes_on_the_results": {"notes": ["By Löwdin's projections, Sn1's valence shell holds 1.89 s and 1.89 p electrons, of which the p orbital along the axis of Vzz holds 0.58 electrons, and the two across it 0.66 each on average; Sn2's valence shell holds 1.87 s and 1.92 p electrons, of which the p orbital along the axis of Vzz holds 0.60 electrons, and the two across it 0.66 each on average. These counts move charge from anions to cations, so they compare only between sites with like neighbours, and to about 0.03 electron. In our tests an imbalance of under 0.2 electron followed the gradient poorly. In a few test crystals an s electron was worth about +3.6 mm/s of shift, and a p electron −0.4.", "The remaining notes are on the crystal's structure and ground state.", "The ground state's bands, in r²SCAN+rVV10, touch or overlap only slightly, and that functional can close a real gap."]}, "run_times": {"this_property": ["r²SCAN+rVV10 single point with electric field gradients, 2 runs (12 atoms): 20 s (294 k-points) and 27 s (576 k-points) on 16 vCPUs (AMD EPYC).", "r²SCAN+rVV10 single point (12 atoms, 294 k-points): 29 s on 16 vCPUs (AMD EPYC).", "Together these used 20 vCPU-minutes."]}}